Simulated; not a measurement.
{"formula": "MgTi3Ir4", "space_group": "R-3m", "property": "electric field gradients and quadrupole couplings", "method": {"name": "r²SCAN", "program": "dft", "known_error": "These runs use the DFT code's usual PAW data, as the ground state did."}, "notes": ["The gradients are for atoms at rest. Vzz is the tensor's principal value of largest size. A coupling is the size of eQVzz/h, for the isotope's tabulated quadrupole moment Q (Stone, IAEA, INDC(NDS)-0833, 2021). A site's number counts its element's sites in the structure's order.", "Spin–orbit coupling is left out, which can move the gradients at and beside Ir. In our tests it moved some heavy elements' by next to nothing, and Bi's in Bi₂Se₃ by over half.", "The gradients are those of the magnetic state, whose order, uneven filling of the orbitals or slight distortion can give a site a gradient or an asymmetry that the structure's symmetry forbids. Where it makes a site's atoms differ, the largest is given. An NQR line leaves out the hyperfine field of that order, which would split it.", "The remaining notes are on the crystal's structure and ground state.", "The magnetic orders were compared without spin–orbit coupling, which is strong on Ir, and can change which is lowest."], "caution": "Some of these results are doubtful; see the notes after them.", "structure": {"cell": {"a": 4.386, "c": 21.456}, "sites": [["Mg", "3a", 0, 0, 0], ["Ti", "3b", 0, 0, 0.5], ["Ti", "6c", 0, 0, 0.2528], ["Ir", "6c", 0, 0, 0.1287], ["Ir", "6c", 0, 0, 0.3783]], "relaxed_in": "r²SCAN", "starting_structure": "a calculated one from the Alexandria database"}, "values": {"sites": {"Mg": {"Vzz_1e21_V_per_m2": 0.28, "asymmetry": 0.0, "isotope": "25Mg", "quadrupole_coupling_size_MHz": 1.34, "highest_NQR_line_MHz": 0.402}, "Ti1": {"Vzz_1e21_V_per_m2": -0.37, "asymmetry": 0.0, "isotope": "49Ti", "quadrupole_coupling_size_MHz": 2.19, "highest_NQR_line_MHz": 0.47}, "Ti2": {"Vzz_1e21_V_per_m2": 0.06, "asymmetry": 0.0, "isotope": "49Ti", "quadrupole_coupling_size_MHz": 0.375, "highest_NQR_line_MHz": 0.08}, "Ir1": {"Vzz_1e21_V_per_m2": 0.96, "asymmetry": 0.0, "Vzz_axis": "along c (along its bonds to Mg and Ti)", "isotope": "191Ir", "quadrupole_coupling_size_MHz": 19.0, "highest_NQR_line_MHz": 9.52}, "Ir2": {"Vzz_1e21_V_per_m2": 1.4, "asymmetry": 0.0, "Vzz_axis": "along c (towards a neighbouring Ti)", "isotope": "191Ir", "quadrupole_coupling_size_MHz": 27.7, "highest_NQR_line_MHz": 13.8}}}, "ground_state": {"method": "r²SCAN", "program": "dft", "energy_above_hull_meV_per_atom": 56, "magnetic_order": "ferromagnetic"}, "notes_on_the_results": {"notes": ["By Löwdin's projections in the DFT code, Ir1's d orbitals hold 8.05 electrons, and dxy + dx²−y² − (dxz + dyz)/2 − dz² is −0.06, with z along the axis of Vzz; Ir2's d orbitals hold 8.16 electrons, and dxy + dx²−y² − (dxz + dyz)/2 − dz² is +0.07, with z along the axis of Vzz. These counts move charge from anions to cations, so they compare only between sites with like neighbours, and to about 0.03 electron. A positive imbalance makes Vzz more positive, but uneven p orbitals, which aren't counted, often outweigh it.", "The gradient at Ir1 and Ir2 is less sure than the known error says.", "At Mg, Ti1 and Ti2, a coarser mesh of k-points may change the gradient by up to a quarter, or by 0.04 × 10²¹ V/m² where it is small.", "The remaining notes are on the crystal's structure and ground state.", "DFT often gives a metal weak moments that the real one lacks, so this one's may not be real."]}, "run_times": {"this_property": ["r²SCAN single point with electric field gradients (8 atoms, 4,000 k-points, spin-polarised): 72 s on 16 vCPUs (Intel Xeon).", "r²SCAN single point with electric field gradients on a coarser k-mesh as a check (8 atoms, 1,728 k-points, spin-polarised): 88 s on 4 vCPUs (Intel Xeon).", "r²SCAN single point (8 atoms, 864 k-points, spin-polarised): 25 s on 16 vCPUs (AMD EPYC).", "Together these used 32 vCPU-minutes."]}}